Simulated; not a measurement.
{"formula": "Sc8TiGa2", "space_group": "C2/m", "property": "Bader charges", "method": {"name": "r²SCAN, with Bader's analysis of the density", "program": "our DFT code", "known_error": "In our tests on over 100 crystals, our DFT code's and VASP's mean charges of an element differed by 0.01 e in the median, and by about 0.3 e at most, in perchlorates, where our DFT code's match a calculation with all the electrons."}, "notes": ["Sites are numbered by element in the order of the structure's list, and are given only where an element's atoms differ by 0.05 e or more.", "A Bader charge is not an oxidation state: in a salt it's usually smaller, and in an alloy it also counts how the atoms share the space.", "Our own script averages the atoms' charges, and gives any maximum of the density on a bond between two like atoms of a non-metal or metalloid to those atoms.", "Electrons between the atoms, as in an electride, count as an atom's unless the density has a maximum there.", "The remaining notes are on the crystal's structure and ground state.", "r²SCAN can give a metal moments that are too large, or that the real one lacks, and can choose the wrong order."], "structure": {"cell": {"a": 14.83, "b": 4.795, "c": 7.632, "beta": 117.26}, "sites": [["Sc", "4i", 0.1045, 0, 0.4591], ["Sc", "4i", 0.1828, 0, 0.9511], ["Sc", "4i", 0.3531, 0, 0.794], ["Sc", "4i", 0.4446, 0, 0.27], ["Ti", "2a", 0, 0, 0], ["Ga", "4i", 0.2792, 0, 0.3597]], "relaxed_in": "r²SCAN", "starting_structure": "a calculated one from the Alexandria database"}, "values": {"mean_charges_e": {"Sc": 0.9, "Ti": -2.01, "Ga": -2.3}, "charges_of_unlike_sites_e": {"Sc1": 1.1, "Sc2": 0.68, "Sc3": 1.14, "Sc4": 0.67}, "mean_basin_volumes_Å3": {"Sc": 16.7, "Ti": 37.1, "Ga": 33.3}, "electrons_outside_the_atoms_per_formula_unit": 0.58}, "ground_state": {"method": "r²SCAN", "program": "our DFT code", "energy_above_hull_meV_per_atom": 87, "magnetic_order": "antiferromagnetic"}, "notes_on_the_results": {"notes": ["The density has maxima away from the nuclei, whose 0.58 electrons per formula unit belong to no atom."]}, "run_times": {"this_property": ["Our DFT code, r²SCAN single point with Bader charges (22 atoms, 192 k-points, spin-polarised): 4.4 min on 16 vCPUs (Intel Xeon)."]}}